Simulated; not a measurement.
{"formula": "InTe", "space_group": "R-3m", "property": "point defect", "of": {"defect": "O on Te's site"}, "method": {"name": "HSE06 supercell at one k-point, with the atoms held where r²SCAN+rVV10 left them after a search in PBEsol, and corrected for its size", "program": "VASP 6.6.1, with our DFT code for the band gap and the permittivities, and pydefect 0.10.1 for the correction"}, "notes": ["Charges from +2 to −2 were calculated, in a supercell of 48 atoms whose images lie 12.7 Å apart. There, at one mean-value k-point, away from Γ, VASP relaxed 15 defect structures with PBEsol, and then, with r²SCAN+rVV10, the best at each charge that the defect held. A relaxation stops, often at its first step in the second functional, once it is predicted to gain under 4 meV more in the first or 8 meV in the second, and that gain is counted. One that runs out of steps may have up to 50 meV left. The size correction (after Kumagai and Oba) uses a static permittivity of 8.7 to 11.7 by axis.", "An electron that might trap itself beside it wasn't sought. Only the nearest neighbours are listed, so longer bonds may be left out.", "The remaining notes are on the crystal's structure and ground state.", "Without spin–orbit coupling, a narrow gap in r²SCAN+rVV10 of a compound of Sb, Te, Hg or Tl can be too wide as well as too narrow."], "structure": {"cell": {"a": 4.317, "c": 26.71}, "sites": [["In", "6c", 0, 0, 0.052], ["Te", "6c", 0, 0, 0.2298]], "relaxed_in": "r²SCAN+rVV10", "starting_structure": "a calculated one from the Alexandria database"}, "values": {"host_band_gap_eV": 0.96, "stable_charges": [0], "transition_levels": []}, "ground_state": {"method": "r²SCAN+rVV10", "program": "our DFT code", "energy_above_hull_meV_per_atom": 0, "magnetic_order": "none"}, "notes_on_the_results": {"notes": ["VASP then ran HSE06 on three of the defect's structures and on the perfect cell, with the atoms held. Those are the states that were stable in r²SCAN or might become so, and the hybrid hasn't tested any other charge. The valence-band top is the perfect cell's highest level, moved by r²SCAN's step from its k-point to the true top, and the gap of 1.0 eV is HSE06's by our DFT code. These values leave out spin–orbit coupling, which narrows the ground state's gap by 0.10 eV.", "The defect is neutral at every Fermi level, with no level found in the gap. No positive state was found to be stable in the gap. No negative state was found to be stable in the gap (though the crossing (0/−1) lies only 0.18 eV inside the conduction band).", "Counting from the valence-band top, the study from r²SCAN+rVV10's energies, in the same gap, has no level in the gap.", "At a charge of 0, it has 3 In at 2.18 Å, where Te had 3 In at 2.85 Å, and lies 1.0 Å off the site."], "on_the_method": {"known_error": "This sort of defect wasn't checked systematically, but donors' levels deeper than 0.1 eV were 0.3 eV from measured ones on average, and anion vacancies' 0.5 eV."}}, "run_times": {"this_property": ["Our DFT code, r²SCAN single point, 2 runs (4 atoms): 5 s (81 k-points) and 7 s (338 k-points) on 4 vCPUs (AMD EPYC).", "Our DFT code, r²SCAN single point with band energies, 2 runs (4 atoms, 196 k-points): 7 s (bands at 9 k-points) and 9 s (bands at 88 k-points) on 4 vCPUs (AMD EPYC).", "Our DFT code, HSE06 single point with band energies (4 atoms, 100 k-points, bands at 2 k-points): 6.8 min on 16 vCPUs (AMD EPYC).", "Our DFT code, r²SCAN single point with band energies (4 atoms, 196 k-points, bands at 4 k-points): 7 s on 4 vCPUs (AMD EPYC).", "Our DFT code, r²SCAN DFPT Γ-point phonons, permittivity and Born charges with their ground state (4 atoms, 338 k-points, further k-points of its own for the field's response): 43 s on 16 vCPUs (AMD EPYC).", "pydefect, finite-size charge corrections, 16 runs: 2 to 3 s each on 4 vCPUs (AMD EPYC), summing to 34 s.", "Its runs, timed or not, include those on the perfect crystal, and the semilocal search for the defect's structures."]}}